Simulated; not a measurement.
{"subject": "GaP with Zn on 1.56% of the Ga sites (3.9×10²⁰ cm⁻³)", "series": ["Dopants on 1.56% of the Ga sites of GaP (3.9×10²⁰ cm⁻³)", "Zn on Ga in GaP"], "host": {"name": "GaP", "space_group": "F-43m", "conventional_vectors_ang": {"a": [5.452, 0.0, 0.0], "b": [0.0, 5.452, 0.0], "c": [0.0, 0.0, 5.452]}, "about": "Its lattice was relaxed beforehand in our DFT code, with r²SCAN.", "conduction_edge_at": "0.86 of the way from Γ to X", "valence_edge_at": "Γ"}, "cell": {"about": "One neutral dopant in a periodic cell with the undoped lattice, so the dopants form an ordered array, all of them substitutional, with no pairs, clusters or compensating defects. It doesn't show whether so much can be dissolved, or how much of it would be active in a real sample. In particular, one neutral dopant can't form a negative DX centre by taking another's electron.", "formula": "Ga63P64Zn", "nearest_dopants_apart_ang": 15.4, "vectors_ang": [[0.0, 10.904, 10.904], [10.904, 0.0, 10.904], [10.904, 10.904, 0.0]]}, "structure": {"method": "r²SCAN in VASP 6.6.1 (our patched build), on a k-mesh of 3×3×3, through Γ, with our own optimiser. PBEsol first relaxed 6 starts with no symmetry in a cell of 64 atoms: the dopant on its site, with its neighbours moved out or in, with a bond broken in either of two ways, and shaken. r²SCAN then relaxed the lowest few there, each with the symmetry that it nearly had, and the best once more with no symmetry and a bond stretched. The lowest, and up to three others that might be lower at this concentration, were then relaxed in this cell. A form with less symmetry is taken only if it's lower by about 0.03 eV. In r²SCAN, a dopant whose valence differs from the replaced atom's began with a moment, and unless one is given lost it, or was lower without it. A hybrid's own relaxation, which wasn't run, might trap a carrier that this leaves free.", "site": "Ga site, beside 4 P", "point_group": "-43m", "keeps_the_site's_symmetry": true, "dopant's_move_ang": 0.0, "bonds_ang": ["P 2.347", "P 2.347", "P 2.347", "P 2.347"], "the_replaced_atom's_bonds_ang": ["P 2.361", "P 2.361", "P 2.361", "P 2.361"], "atoms_near_the_dopant_ang": ["Zn 0.000 0.000 0.000", "P -1.355 -1.355 1.355", "P 1.355 1.355 1.355", "P -1.355 1.355 -1.355", "P 1.355 -1.355 -1.355", "Ga 2.713 2.713 0.022", "Ga -2.713 -2.713 0.022", "Ga 2.713 0.022 2.713", "Ga -0.022 -2.713 2.713", "Ga -2.713 0.022 -2.713", "Ga -0.022 2.713 -2.713", "Ga 0.022 2.713 2.713", "Ga -2.713 -0.022 2.713", "Ga -2.713 2.713 -0.022", "Ga 0.022 -2.713 -2.713", "Ga 2.713 -0.022 -2.713", "Ga 2.713 -2.713 -0.022"]}, "lattice_strain": {"method": "r²SCAN in VASP 6.6.1 (our patched build): the doped cell's stress, less the undoped cell's and corrected for the plane waves' cutoff and the forces left on its atoms, over the host's stiffness. This is the strain that would free the cell, to first order, averaged over the dopant's orientations. It includes the free carriers' own effect. The bands below are at the undoped lattice, and the gap's further change is the undoped host's under this strain, in r²SCAN.", "known_error": "Against measured lattices, for 17 dopants in Si, Ge, diamond, GaAs, GaSb and two oxides, the median error in the strain over the dopants' density was 0.25 Å³, or 9%, with every sign right, which passed our check. In those oxides, Nb's in SrTiO₃ was 1% too large, and Sn's in In₂O₃ 37% too small. It has no layered host.", "mean_linear_strain_percent": -0.019, "linear_strain_over_the_dopants'_density_ang3": -0.48, "gap's_further_change_eV": -0.001}, "bands": {"method": "Each method is a self-consistent run in VASP 6.6.1 (our patched build) on the structure above, with a Gaussian smearing of 0.08 eV and no spin–orbit coupling. Our own script unfolds its orbitals by projecting them on the host's Bloch states. A doped cell's band edge is where most of the weight of the host's edge state has gone, so the dopant's own states may lie in the gap beyond it. Where the dopant splits degenerate states, an edge or valley is the mean of those that fold onto one k-point of the cell. Changes are from the same cell with no dopant, and an edge's own shift is against the mean potential at the cores of the host's atoms beyond the dopant's neighbours. A share on an atom is that of the weight within all the atoms' spheres. Carriers count as free where over half of their orbital (or 35%, if that gives a whole number of them) lies on the host's few states nearest the edge, or nearly all on its nearest dozen, and the edge itself holds some. Two filled orbitals that share one such state evenly count as one. The plane waves reach 430 eV, with the PAW files Ga_d_GW, P_GW and Zn_GW. The undoped host's Fermi surface for that many carriers comes from fine k-meshes of its primitive cell, in the same method, at 0 K, and gives the rigid bands' values. The unfolded band's shift and slope at 4 pairs of k-points then give the values with the dopant, and those with the same carriers in a uniform background in its place. Those points lie away from the array's Bragg planes, on HSE06's surface for the nearest of 0.5, 1, 2 or 3 carriers in the cell. An ordered array also slows an orbital just by mixing in the host's states that it folds nearby, as a random alloy wouldn't. So the slope is divided by that which the same mixture of up to 14 of the nearest would have in the rigid bands. The Fermi level and the edges keep the array's repulsion between those states, except among nearly level ones, whose mean is taken. The optical mass is ne²/ε₀ωp², with ωp unscreened, so a measured plasma edge lies lower by about √ε∞. It has no enhancement by phonons. None of these functionals has the carriers' dynamical screening, which narrows a real doped crystal's gap, and only the hybrid has part of their exchange. The array folds host states near the valence edge onto each other, and the dopant's self-consistent potential mixes them. The scattering potential is the root-mean-square matrix element between those that first become nearly level, about 0.20 eV from the edge and 0.50 Å⁻¹ apart, times the cell's volume. Where a second band is nearly level at the same wavevector, the mean includes the element with it too, which may be zero by symmetry. In the Born approximation the rate of scattering between them goes as its square. It isn't a mobility, and says nothing of scattering between other states. It's left out where the dopant mixes them strongly with further levels.", "known_error": "The masses missed our check against measured plasma energies: for 10 pairs of host and dopant, HSE06's median error was 32%, and the meta-GGAs' 19 to 34%. In HSE06, Mo in In₂O₃ got no mass, and counts as a miss. P in Ge was within 1%, Sn in In₂O₃ about 10% too light, C in GaAs 45% too heavy, and Nb in SrTiO₃ 65% too light. Two labs' masses for Al in ZnO themselves differ by a factor of 1.8. The rise of the absorption edge, or of the Fermi level over the valence edge, missed our check: for 10 donors in oxides and GaN, HSE06's was always above the measured one, by a median of 0.24 eV, or 82%, and the meta-GGAs' by 0.23 to 0.29 eV. It had the right order in 39 of the 41 pairs of one lab's samples that differ by over 0.05 eV. The gap's narrowing by carriers missed our check: for Si in β-Ga₂O₃ and Zn in GaAs, HSE06 gave only about 12% of that inferred from measurements, and the meta-GGAs about 5%. In our tests on F in ZnO and Al in Si, a cutoff of 620 eV with finer grids moved the meta-GGAs' change of gap, Fermi level and mass by at most 1%. For Al in 54 atoms of Si, a finer k-mesh moved HSE06's by 3%, 1% and under 1%. The array's shape matters. For 147 dopants in two shapes of cell, scaled to one concentration, r²SCAN's change of gap differed by a median of 0.012 eV (28% of it), and for one in ten by over 0.04 eV, or more than its own size. Between two shapes of cell, for 120 donors and acceptors in r²SCAN, the dopant's effect on the Fermi level differed by a median of 0.006 eV (2% of its depth), and for one in ten by over 0.04 eV (9%). Its effect on the mass differed by under 4% of the mass for nine in ten.", "r²SCAN, a meta-GGA": {"k_mesh": "3×3×3, through Γ", "spin": "It was run without spin.", "outcome": "Each dopant gives 1 free hole to the host's valence band, or 3.9×10²⁰ cm⁻³.", "undoped_gap_eV": 1.851, "gap_change_eV": -0.026, "conduction_edge": {"shift_eV": 0.031, "weight_kept_percent": 99, "on_the_dopant_percent": 0.4}, "valence_edge": {"shift_eV": 0.057, "weight_kept_percent": 96, "on_the_dopant_percent": 1.6}, "next_valleys": [{"band": "conduction", "at": "L", "from_the_edge_when_undoped_eV": 0.184, "change_eV": -0.004}, {"band": "conduction", "at": "Γ", "from_the_edge_when_undoped_eV": 0.486, "change_eV": -0.006}], "free_holes": {"with_the_dopant": {"fermi_level_below_the_valence_edge_eV": 0.134, "fermi_level_below_the_conduction_edge_eV": 1.959, "optical_mass_in_electron_masses": 0.444, "unscreened_plasma_energy_eV": 1.09}, "undoped_in_a_uniform_background": {"gap_change_eV": 0.012, "fermi_level_below_the_valence_edge_eV": 0.137, "optical_mass_in_electron_masses": 0.433, "unscreened_plasma_energy_eV": 1.11}, "undoped_with_rigid_bands": {"fermi_level_below_the_valence_edge_eV": 0.137, "optical_mass_in_electron_masses": 0.432, "unscreened_plasma_energy_eV": 1.11, "states_at_the_fermi_level_per_eV_cm3": 4.3e+21}, "rigid_bands'_change_with_spin_orbit_coupling": {"fermi_level's_depth_eV": 0.026, "optical_mass_percent": 8}}, "band_at_the_fermi_surface": {"slope_over_the_undoped_band's": 0.97, "at_each_pair_of_k_points": [0.98, 0.97, 0.97, 0.97], "with_only_the_seven_nearest_put_down_to_the_array": 0.97, "with_the_array's_own_slowing": 0.94, "weight_kept_percent": 94, "on_the_dopant_percent": 1.8, "mostly_in_its_shell": "p", "on_the_replaced_atom_when_undoped_percent": 0.4}, "scattering_potential_for_holes_eV_ang3": 39.0}, "TASK, a meta-GGA made for band gaps": {"k_mesh": "3×3×3, through Γ", "spin": "It was run without spin.", "outcome": "Each dopant gives 1 free hole to the host's valence band, or 3.9×10²⁰ cm⁻³.", "undoped_gap_eV": 2.368, "gap_change_eV": -0.033, "conduction_edge": {"shift_eV": 0.033, "weight_kept_percent": 99, "on_the_dopant_percent": 0.3}, "valence_edge": {"shift_eV": 0.066, "weight_kept_percent": 96, "on_the_dopant_percent": 1.7}, "next_valleys": [{"band": "conduction", "at": "L", "from_the_edge_when_undoped_eV": 0.232, "change_eV": -0.003}, {"band": "conduction", "at": "Γ", "from_the_edge_when_undoped_eV": 0.797, "change_eV": -0.017}], "free_holes": {"with_the_dopant": {"fermi_level_below_the_valence_edge_eV": 0.142, "fermi_level_below_the_conduction_edge_eV": 2.477, "optical_mass_in_electron_masses": 0.428, "unscreened_plasma_energy_eV": 1.12}, "undoped_in_a_uniform_background": {"gap_change_eV": 0.012, "fermi_level_below_the_valence_edge_eV": 0.145, "optical_mass_in_electron_masses": 0.416, "unscreened_plasma_energy_eV": 1.13}, "undoped_with_rigid_bands": {"fermi_level_below_the_valence_edge_eV": 0.145, "optical_mass_in_electron_masses": 0.415, "unscreened_plasma_energy_eV": 1.13, "states_at_the_fermi_level_per_eV_cm3": 4e+21}}, "band_at_the_fermi_surface": {"slope_over_the_undoped_band's": 0.97, "at_each_pair_of_k_points": [0.97, 0.97, 0.97, 0.97], "with_only_the_seven_nearest_put_down_to_the_array": 0.97, "with_the_array's_own_slowing": 0.94, "weight_kept_percent": 94, "on_the_dopant_percent": 2.0, "mostly_in_its_shell": "d", "on_the_replaced_atom_when_undoped_percent": 0.4}, "scattering_potential_for_holes_eV_ang3": 39.0}, "LAK, a meta-GGA made for gaps and bonding": {"k_mesh": "3×3×3, through Γ", "spin": "It was run without spin.", "outcome": "Each dopant gives 1 free hole to the host's valence band, or 3.9×10²⁰ cm⁻³.", "undoped_gap_eV": 2.251, "gap_change_eV": -0.031, "conduction_edge": {"shift_eV": 0.032, "weight_kept_percent": 99, "on_the_dopant_percent": 0.3}, "valence_edge": {"shift_eV": 0.063, "weight_kept_percent": 95, "on_the_dopant_percent": 1.9}, "next_valleys": [{"band": "conduction", "at": "L", "from_the_edge_when_undoped_eV": 0.229, "change_eV": -0.004}, {"band": "conduction", "at": "Γ", "from_the_edge_when_undoped_eV": 0.66, "change_eV": -0.01}], "free_holes": {"with_the_dopant": {"fermi_level_below_the_valence_edge_eV": 0.128, "fermi_level_below_the_conduction_edge_eV": 2.347, "optical_mass_in_electron_masses": 0.482, "unscreened_plasma_energy_eV": 1.05}, "undoped_in_a_uniform_background": {"gap_change_eV": 0.011, "fermi_level_below_the_valence_edge_eV": 0.131, "optical_mass_in_electron_masses": 0.465, "unscreened_plasma_energy_eV": 1.07}, "undoped_with_rigid_bands": {"fermi_level_below_the_valence_edge_eV": 0.132, "optical_mass_in_electron_masses": 0.464, "unscreened_plasma_energy_eV": 1.07, "states_at_the_fermi_level_per_eV_cm3": 4.5e+21}}, "band_at_the_fermi_surface": {"slope_over_the_undoped_band's": 0.96, "at_each_pair_of_k_points": [0.97, 0.96, 0.96, 0.96], "with_only_the_seven_nearest_put_down_to_the_array": 0.96, "with_the_array's_own_slowing": 0.93, "weight_kept_percent": 92, "on_the_dopant_percent": 2.2, "mostly_in_its_shell": "d", "on_the_replaced_atom_when_undoped_percent": 0.4}, "scattering_potential_for_holes_eV_ang3": 40.0}, "no_result": {"HSE06": "It wasn't run in this cell."}, "agreement": "The methods agree on the number of free carriers. At the undoped lattice the gap narrows in r²SCAN, TASK and LAK. Against the rigid bands', the optical mass changes by no more than 8% in r²SCAN, TASK and LAK."}, "run_times": ["PBEsol relaxation of a doped cell in VASP, 6 runs (64 atoms): 190 to 382 s each on 8 vCPUs (AMD EPYC, Intel Xeon).", "r²SCAN relaxation of a doped cell in VASP, 3 runs (64 to 128 atoms): 945 to 4,843 s each on 32 vCPUs (AMD EPYC).", "r²SCAN bands of the doped cell in VASP (128 atoms): 2,467 s on 32 vCPUs (Intel Xeon).", "r²SCAN bands of the undoped cell in VASP (128 atoms): 4,149 s on 32 vCPUs (AMD EPYC).", "r²SCAN bands of the undoped cell with carriers in a uniform background in VASP (128 atoms): 3,104 s on 32 vCPUs (AMD EPYC).", "TASK bands of the doped cell in VASP (128 atoms): 3,540 s on 32 vCPUs (Intel Xeon).", "TASK bands of the undoped cell in VASP (128 atoms): 7,103 s on 32 vCPUs (AMD EPYC).", "TASK bands of the undoped cell with carriers in a uniform background in VASP (128 atoms): 4,589 s on 32 vCPUs (AMD EPYC).", "LAK bands of the doped cell in VASP (128 atoms): 2,942 s on 32 vCPUs (Intel Xeon).", "LAK bands of the undoped cell in VASP (128 atoms): 3,531 s on 32 vCPUs (Intel Xeon).", "LAK bands of the undoped cell with carriers in a uniform background in VASP (128 atoms): 3,713 s on 32 vCPUs (AMD EPYC).", "r²SCAN stress of the doped cell in VASP (128 atoms): 4,343 s on 32 vCPUs (AMD EPYC).", "r²SCAN stress of the undoped cell in VASP (128 atoms): 3,200 s on 32 vCPUs (Intel Xeon)."]}